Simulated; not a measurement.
{"material": "amorphous SiO₂/largely crystalline HfO₂ with an oxide layer of 75% Ce and 25% Al", "family": "dipole layers between amorphous silica and largely crystalline hafnia", "design": {"dopant": "Al", "codopant": "Ce", "share": 75}, "added_cations_1e14_per_cm2": {"Al": 1.81, "Ce": 5.44}, "method": "Learned potentials made this structure. NEP89 quenched the two films, and PET-MAD relaxed them, and then, with every mass set to 25 u, melted the middle of the stack at 5000 K, held it at 3200 K for 4.5 ps, cooled it to 1400 K in 9 ps and then to 100 K, and relaxed it. r²SCAN at 500 eV (PAW, Γ point, dipole correction) then relaxed it for up to 12 steps, towards 0.12 eV/Å. Atoms tagged 0 stayed where the potentials put them, and those tagged 2 moved as one body. The undoped stacks' and crystalline oxides' values were calculated beforehand in the DFT code, with the same PAW files. A threshold shift is the vacuum step of a blank, which is the same stack with a layer of HfO₂, less this stack's.", "check_against_measurements": "This method missed its check: for six elements, differences between mean shifts were 0.32 V off, where 0.25 was allowed and predicting no change gives 0.44. That supports a large change's direction, and not its size. The other quantities are unchecked. Measured with Al alone, in other stacks: +40 mV for each 10¹⁴/cm² (Suarez-Segovia et al., IEEE Electron Device Letters), and +0.12 V for 0.56 nm of its oxide (Zheng et al., IEEE Transactions on Electron Devices, 2022). No measured shift was compared for Ce.", "limits": "There is no silicon channel, gate metal or fixed charge, and the layer was put at the interface by hand. The potentials have no explicit long-range electrostatics. PET-MAD's energies favour large dipoles more than r²SCAN's do, so it probably exaggerates differences between layers. The slab's free faces can set its gap. The melt's height is fixed by an assumed volume for each oxide, which the added thickness mostly repeats.", "note": "This is one small glass. Its step scatters from glass to glass by 0.6 to 1.2 V, depending on the layer, so only the mean of many is a prediction. A state's shares are as the DFT code divides it among the atoms, and another division would give other shares.", "zero_of_the_shifts": "The blank only adds HfO₂ to HfO₂, which should shift nothing, yet its vacuum step lies 0.26 ± 0.05 V from that of the stack with no layer, for an unknown cause. So the zero of these shifts is unsure by about that much, and those from the blank were mostly more negative than the measured ones.", "threshold_shift_of_all_cells_V": {"mean": -0.369, "standard_error": 0.062, "cells": 121, "mean_from_the_stack_with_no_layer": -0.102}, "r2SCAN": {"vacuum_step_hafnia_less_silica_eV": -0.501, "slab_gap_eV": 1.082, "highest_filled_state_shares": {"Si": 0.0, "O": 0.95, "Hf": 0.05, "Ce": 0.0, "Al": 0.0}, "lowest_empty_state_shares": {"Si": 0.0, "O": 0.03, "Hf": 0.0, "Ce": 0.97, "Al": 0.0}, "threshold_shift_V": -1.411, "largest_force_left_eV_per_angstrom": 0.108, "dopants": {"Al": {"effective_coordination_number": 3.98, "oxygen_bond_angstrom": 1.765, "share_of_its_oxygens_on_Si": 0.62, "share_of_its_oxygens_on_Hf": 0.25}, "Ce": {"effective_coordination_number": 5.09, "oxygen_bond_angstrom": 2.258, "share_of_its_oxygens_on_Si": 0.42, "share_of_its_oxygens_on_Hf": 0.5}}, "Si_O_Si_bridges": 42, "oxygens_on_one_Si": 12, "O_O_bonds": 0}, "structure_from_the_learned_potentials": {"cell_angstrom": [10.5, 10.5, 29.0], "elements": "Si Si O O O O Si Si O Si Si Si O O Si O O O O O Si Si Si O Si Si O O Si Si O Si O O O O O Si Si O O O O O O O O O O O Si O Si O O O Si O O O Si O O O O O O O O Si Si O O O O O O O O Hf Hf O Hf Hf O O Hf O O Hf Hf O O O Hf O O O O O O O Hf O O Hf Hf Hf Hf O O Hf Hf O O O Hf Hf O O O O O O Hf O O Hf Hf O O O O Hf O O Hf O O O Hf O Hf O O Ce O O Ce O O Ce O O O Ce Al O O O Ce O O Ce O Al O", "tags": "01010001011101111101010101100000111011110001101110110101101000011001101012222211222222211221121212121111111222211221222111212212121221111122111111111111111111111111111", "positions_angstrom": [[0.085, 1.847, 6.166], [1.098, 8.214, 9.205], [5.733, 1.923, 8.829], [1.542, 2.628, 11.068], [9.48, 2.924, 5.535], [9.494, 8.159, 6.106], [8.336, 3.964, 6.162], [2.333, 8.923, 11.888], [6.788, 7.422, 5.876], [3.053, 3.064, 11.285], [6.832, 1.621, 9.969], [3.174, 0.967, 13.489], [6.843, 3.628, 5.587], [3.122, 4.56, 11.983], [5.101, 7.825, 11.023], [9.847, 6.817, 13.245], [5.065, 6.223, 11.296], [10.059, 9.495, 12.732], [8.656, 5.58, 6.057], [2.022, 1.622, 14.459], [0.212, 9.227, 6.457], [9.657, 8.344, 13.858], [4.4, 2.756, 8.434], [9.843, 1.827, 12.062], [8.275, 7.118, 6.538], [8.795, 7.39, 9.655], [1.612, 9.096, 10.462], [4.267, 8.167, 5.095], [3.259, 9.254, 5.845], [3.869, 7.798, 8.213], [1.657, 8.867, 5.734], [5.261, 3.991, 5.848], [8.04, 4.427, 12.867], [6.457, 8.39, 11.671], [3.944, 8.662, 11.767], [4.216, 2.88, 5.223], [3.695, 1.974, 12.298], [9.389, 0.503, 12.933], [6.874, 3.29, 12.784], [3.743, 3.219, 9.83], [1.594, 2.156, 5.617], [10.28, 0.24, 5.97], [2.362, 7.375, 8.641], [4.89, 8.011, 9.443], [2.286, 10.244, 12.817], [8.092, 7.309, 8.158], [8.311, 1.629, 9.297], [5.432, 4.092, 13.022], [6.768, 2.598, 11.296], [3.715, 9.208, 7.416], [0.038, 3.12, 11.341], [8.528, 8.897, 10.244], [5.203, 6.975, 5.774], [8.346, 6.275, 10.711], [8.313, 3.641, 7.742], [7.906, 0.099, 12.365], [7.408, 9.606, 11.182], [0.012, 2.103, 7.768], [10.417, 7.19, 9.561], [4.516, 6.73, 7.214], [3.172, 1.799, 5.894], [5.078, 5.465, 5.148], [3.427, 1.845, 7.505], [1.906, 7.66, 12.767], [9.899, 3.515, 9.904], [3.462, 0.288, 5.338], [4.916, 3.97, 7.46], [2.558, 0.849, 18.229], [6.472, 0.088, 10.314], [9.313, 2.744, 8.636], [4.501, 5.31, 12.478], [0.502, 9.185, 8.076], [7.975, 9.247, 20.184], [4.299, 4.23, 22.092], [1.822, 2.474, 23.85], [4.631, 5.98, 23.904], [9.881, 2.472, 23.905], [1.822, 5.977, 23.851], [5.694, 5.773, 19.618], [9.436, 5.963, 18.441], [3.188, 9.476, 22.377], [7.071, 9.478, 23.849], [5.776, 7.726, 23.479], [0.525, 4.222, 23.48], [4.299, 0.728, 22.093], [1.771, 7.727, 21.892], [0.524, 7.723, 23.478], [8.101, 8.326, 14.33], [5.12, 8.182, 18.842], [0.527, 0.723, 23.48], [8.439, 9.475, 22.377], [2.906, 6.007, 20.276], [5.576, 2.854, 19.414], [9.551, 0.724, 22.092], [1.365, 0.719, 19.85], [7.021, 7.723, 21.892], [4.751, 6.118, 16.673], [1.822, 9.475, 23.85], [0.453, 2.51, 19.884], [7.073, 5.978, 23.852], [0.08, 8.76, 15.137], [5.104, 0.538, 17.772], [6.976, 4.105, 19.802], [6.739, 5.228, 15.239], [4.959, 2.938, 16.508], [1.375, 7.764, 19.806], [4.038, 6.223, 18.55], [3.188, 5.979, 22.377], [5.774, 0.726, 23.48], [4.63, 9.476, 23.904], [7.069, 2.475, 23.849], [3.709, 9.568, 18.161], [9.125, 9.34, 18.599], [9.882, 5.973, 23.902], [1.771, 4.226, 21.894], [2.892, 9.549, 20.111], [8.438, 2.473, 22.378], [8.438, 5.974, 22.377], [4.628, 2.479, 23.905], [7.848, 7.492, 18.188], [2.787, 4.177, 15.063], [8.367, 2.635, 20.128], [9.549, 4.222, 22.093], [4.38, 0.27, 14.282], [3.188, 2.478, 22.377], [7.021, 0.725, 21.893], [10.135, 0.59, 18.264], [5.773, 4.227, 23.481], [9.491, 2.617, 18.4], [7.019, 4.227, 21.894], [0.152, 4.306, 18.165], [1.771, 0.728, 21.892], [9.55, 7.725, 22.09], [6.736, 7.574, 19.854], [8.103, 2.141, 16.789], [8.206, 5.982, 20.226], [4.08, 2.387, 18.332], [0.285, 9.486, 20.083], [4.3, 7.728, 22.091], [9.881, 9.473, 23.904], [1.62, 4.238, 19.738], [0.414, 5.977, 19.954], [4.773, 4.606, 15.435], [2.938, 2.491, 20.212], [7.974, 9.83, 16.928], [3.659, 8.489, 14.78], [0.066, 4.571, 12.058], [2.659, 7.69, 18.243], [1.514, 5.815, 13.897], [0.593, 2.24, 16.587], [7.08, 2.448, 14.154], [6.563, 0.804, 16.092], [2.7, 9.586, 16.334], [2.226, 6.994, 15.35], [4.198, 6.143, 13.816], [0.581, 0.172, 15.994], [1.44, 3.08, 15.302], [9.557, 0.859, 14.493], [8.1, 4.32, 18.121], [0.148, 4.157, 14.748], [7.197, 7.43, 16.024], [3.116, 4.311, 18.277], [5.497, 8.814, 15.836], [8.509, 4.047, 15.457], [9.011, 6.035, 16.328], [9.112, 5.612, 12.12], [10.389, 7.811, 18.252]]}, "structure_after_r2SCAN": {"cell_angstrom": [10.5, 10.5, 29.0], "elements": "Si Si O O O O Si Si O Si Si Si O O Si O O O O O Si Si Si O Si Si O O Si Si O Si O O O O O Si Si O O O O O O O O O O O Si O Si O O O Si O O O Si O O O O O O O O Si Si O O O O O O O O Hf Hf O Hf Hf O O Hf O O Hf Hf O O O Hf O O O O O O O Hf O O Hf Hf Hf Hf O O Hf Hf O O O Hf Hf O O O O O O Hf O O Hf Hf O O O O Hf O O Hf O O O Hf O Hf O O Ce O O Ce O O Ce O O O Ce Al O O O Ce O O Ce O Al O", "tags": "01010001011101111101010101100000111011110001101110110101101000011001101012222211222222211221121212121111111222211221222111212212121221111122111111111111111111111111111", "positions_angstrom": [[0.085, 1.847, 6.166], [1.079, 8.192, 9.192], [5.733, 1.923, 8.829], [1.518, 2.543, 11.005], [9.48, 2.924, 5.535], [9.494, 8.159, 6.106], [8.336, 3.964, 6.162], [2.278, 8.849, 11.883], [6.788, 7.422, 5.876], [3.015, 2.999, 11.267], [6.847, 1.547, 9.913], [3.152, 0.896, 13.506], [6.843, 3.628, 5.587], [3.035, 4.5, 11.96], [5.059, 7.776, 11.001], [9.776, 6.717, 13.174], [4.98, 6.173, 11.24], [10.03, 9.389, 12.697], [8.656, 5.58, 6.057], [1.99, 1.518, 14.476], [0.212, 9.227, 6.457], [9.56, 8.236, 13.803], [4.4, 2.756, 8.434], [9.836, 1.709, 11.996], [8.275, 7.118, 6.538], [8.798, 7.321, 9.644], [1.557, 9.068, 10.471], [4.267, 8.167, 5.095], [3.259, 9.254, 5.845], [3.869, 7.798, 8.213], [1.657, 8.867, 5.734], [5.261, 3.991, 5.848], [7.992, 4.308, 12.81], [6.415, 8.329, 11.647], [3.894, 8.594, 11.755], [4.216, 2.88, 5.223], [3.628, 1.909, 12.301], [9.362, 0.399, 12.874], [6.808, 3.195, 12.71], [3.742, 3.192, 9.84], [1.594, 2.156, 5.617], [10.28, 0.24, 5.97], [2.362, 7.375, 8.641], [4.892, 8.015, 9.43], [2.277, 10.144, 12.86], [8.092, 7.309, 8.158], [8.326, 1.588, 9.249], [5.371, 4.01, 12.879], [6.765, 2.496, 11.244], [3.715, 9.208, 7.416], [0.02, 3.022, 11.319], [8.534, 8.809, 10.268], [5.203, 6.975, 5.774], [8.338, 6.17, 10.655], [8.313, 3.641, 7.742], [7.87, 0.017, 12.329], [7.38, 9.528, 11.143], [0.012, 2.103, 7.768], [10.42, 7.136, 9.528], [4.516, 6.73, 7.214], [3.172, 1.799, 5.894], [5.078, 5.465, 5.148], [3.427, 1.845, 7.505], [1.861, 7.58, 12.756], [9.871, 3.502, 9.916], [3.462, 0.288, 5.338], [4.916, 3.97, 7.46], [2.332, 0.611, 18.073], [6.49, 0.006, 10.227], [9.313, 2.744, 8.636], [4.431, 5.247, 12.419], [0.502, 9.185, 8.076], [7.766, 9.022, 20.034], [4.068, 4.0, 21.953], [1.592, 2.244, 23.71], [4.4, 5.749, 23.764], [9.65, 2.242, 23.765], [1.592, 5.747, 23.711], [5.473, 5.556, 19.504], [9.234, 5.749, 18.338], [2.958, 9.246, 22.237], [6.84, 9.248, 23.709], [5.546, 7.495, 23.339], [0.294, 3.992, 23.34], [4.068, 0.497, 21.954], [1.54, 7.497, 21.752], [0.293, 7.493, 23.339], [7.99, 8.222, 14.21], [4.914, 7.972, 18.735], [0.296, 0.492, 23.34], [8.208, 9.245, 22.237], [2.676, 5.782, 20.131], [5.352, 2.652, 19.273], [9.32, 0.494, 21.952], [1.156, 0.497, 19.725], [6.791, 7.493, 21.752], [4.651, 5.877, 16.613], [1.592, 9.245, 23.71], [0.232, 2.28, 19.757], [6.842, 5.748, 23.712], [-0.059, 8.602, 15.119], [4.901, 0.323, 17.641], [6.759, 3.895, 19.667], [6.627, 5.049, 15.129], [4.808, 2.74, 16.399], [1.16, 7.544, 19.673], [3.827, 6.001, 18.443], [2.957, 5.749, 22.238], [5.543, 0.495, 23.34], [4.4, 9.246, 23.764], [6.838, 2.245, 23.709], [3.517, 9.342, 18.063], [8.921, 9.119, 18.467], [9.651, 5.743, 23.762], [1.54, 3.996, 21.754], [2.675, 9.335, 19.978], [8.207, 2.243, 22.238], [8.208, 5.744, 22.237], [4.398, 2.249, 23.766], [7.644, 7.273, 18.047], [2.674, 4.063, 14.968], [8.136, 2.414, 19.976], [9.318, 3.991, 21.954], [4.386, 0.244, 14.29], [2.958, 2.248, 22.237], [6.79, 0.495, 21.753], [9.943, 0.364, 18.091], [5.543, 3.997, 23.341], [9.278, 2.392, 18.298], [6.788, 3.997, 21.754], [-0.075, 4.092, 18.046], [1.54, 0.498, 21.752], [9.319, 7.494, 21.95], [6.529, 7.347, 19.726], [7.941, 1.922, 16.654], [7.988, 5.755, 20.083], [3.862, 2.165, 18.204], [0.064, 9.27, 19.936], [4.069, 7.498, 21.951], [9.65, 9.243, 23.764], [1.402, 4.012, 19.606], [0.194, 5.756, 19.831], [4.674, 4.419, 15.355], [2.717, 2.25, 20.055], [7.731, 9.617, 16.811], [3.526, 8.324, 14.642], [0.034, 4.459, 12.07], [2.46, 7.484, 18.108], [1.378, 5.668, 13.854], [0.462, 2.113, 16.526], [6.939, 2.337, 14.071], [6.344, 0.594, 15.963], [2.58, 9.408, 16.189], [2.136, 6.831, 15.293], [4.164, 6.048, 13.778], [0.507, 0.044, 15.931], [1.335, 2.965, 15.275], [9.523, 0.773, 14.424], [7.885, 4.112, 17.961], [0.047, 4.026, 14.704], [7.066, 7.237, 15.887], [2.9, 4.086, 18.139], [5.347, 8.578, 15.689], [8.39, 3.842, 15.402], [8.871, 5.843, 16.198], [9.063, 5.491, 12.072], [10.183, 7.588, 18.127]]}, "run_times": ["melt and quench of 2 cells with the learned potential PET-MAD, 64 runs (167 atoms): 2,063 to 5,557 s each on 4 vCPUs (AMD EPYC, Intel Xeon).", "r²SCAN relaxation, 128 runs (167 atoms): 404 to 10,695 s each on 16 vCPUs (AMD EPYC, Intel Xeon).", "HSE06 single point, 3 runs (167 atoms): 471 to 1,102 s each on 16 vCPUs (AMD EPYC, Intel Xeon)."]}